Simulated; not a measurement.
{"formula": "Al10Si2O19", "space_group": "Pm", "property": "large polarons", "method": {"name": "r²SCAN, by Fröhlich's model and Feynman's solution of it, from the band masses, the Born charges and the vibrations at Γ", "program": "dft", "known_error": "In our tests on six simple semiconductors and halides, the electrons' coupling lay within 20% of the value that follows from measurements in five (listed by Devreese, arXiv:cond-mat/0004497) and was half of it in CuCl (whose measured phonon we took from memory), and holes, edges of d or f bands and compounds of Pb, Bi or Po weren't tested."}, "notes": ["Masses are in electron masses, at the polar phonons' energy from each band edge, and α is the Fröhlich coupling. The model leaves out short-range forces, which can trap a carrier whatever its α.", "Here k is in the reciprocal vectors of the cell that is given.", "The remaining notes are on the crystal's structure and ground state.", "The gap in r²SCAN is typically 20 to 30% too narrow, by our tests."], "caution": "The crystal's structure or ground state is in some doubt; see the notes after the results.", "values": {"electron_frohlich_coupling": 2.47, "electron_polaron_binding_meV": 233, "electron_polaron_mass_m_e": 1.4, "hole_frohlich_coupling": null, "hole_polaron_binding_meV": null, "hole_polaron_mass_m_e": null, "mean_longitudinal_polar_phonon_meV": 92}, "structure": {"cell": {"a": 7.392, "b": 2.907, "c": 16.04, "beta": 90.09}, "sites": [["Al", "1a", 0, 0, 0], ["Al", "1a", 0.0256, 0, 0.2399], ["Al", "1a", 0.0871, 0, 0.5488], ["Al", "1a", 0.5062, 0, 0.5267], ["Al", "1a", 0.5989, 0, 0.9764], ["Al", "1a", 0.897, 0, 0.8201], ["Al", "1b", 0.2395, 0.5, 0.3914], ["Al", "1b", 0.2623, 0.5, 0.8842], ["Al", "1b", 0.7388, 0.5, 0.1352], ["Al", "1b", 0.7685, 0.5, 0.6535], ["Si", "1a", 0.3919, 0, 0.6997], ["Si", "1a", 0.4129, 0, 0.2333], ["O", "1a", 0.1238, 0, 0.3416], ["O", "1a", 0.1278, 0, 0.8415], ["O", "1a", 0.229, 0, 0.1821], ["O", "1a", 0.3072, 0, 0.6049], ["O", "1a", 0.3785, 0, 0.4377], ["O", "1a", 0.4217, 0, 0.9029], ["O", "1a", 0.5979, 0, 0.1801], ["O", "1a", 0.6063, 0, 0.6854], ["O", "1a", 0.8134, 0, 0.9234], ["O", "1a", 0.8714, 0, 0.0901], ["O", "1a", 0.912, 0, 0.6215], ["O", "1b", 0.0923, 0.5, 0.4908], ["O", "1b", 0.1272, 0.5, 0.9827], ["O", "1b", 0.3403, 0.5, 0.7435], ["O", "1b", 0.4198, 0.5, 0.2897], ["O", "1b", 0.5917, 0.5, 0.0359], ["O", "1b", 0.6265, 0.5, 0.5494], ["O", "1b", 0.8432, 0.5, 0.765], ["O", "1b", 0.8971, 0.5, 0.2271]], "relaxed_in": "r²SCAN", "starting_structure": "a calculated one from the Materials Project"}, "ground_state": {"method": "r²SCAN", "program": "dft", "energy_above_hull_meV_per_atom": 88, "magnetic_order": "none"}, "notes_on_the_results": {"notes": ["ε∞ is 2.64 and ε₀ is 6.36, and 1/ε∞ − 1/ε₀, as a mean over directions, is 0.221. The longitudinal polar modes that screen most lie between 49 and 131 meV.", "Electrons, at Γ: the conductivity mass is 0.77, and α uses ⟨√m⟩² = 0.79. Summed over the polar modes, α is 2.47, and with a mean phonon of 91 meV the length √(ħ/2mω) is 7.3 Å. The polaron is bound by 233 meV, and its mass is 1.4. With the band's anisotropy, the coupling adds to the polaron's mass, to first order, as α = 2.87 would in a round band. By direction and band, the masses run from about 0.43 to 2.9 or more, so one mass stands for them only roughly.", "Holes, at the zone-boundary point k = (0.5, 0, −0.5): by our interpolation, one of their bands is flat, or curves the other way, in some direction, so no mass is given, and the model isn't applied.", "Each band within 0.12 eV of an edge is calculated out to 0.4 Å⁻¹ from it, and interpolated smoothly between the calculated directions. The conductivity mass is from the carriers' mean squared speed in those bands, by Boltzmann's weights. Their kT is set to two fifths of the phonons' energy, so that a parabolic band's current would be carried at that energy.", "For the coupling and the range of masses, a band is taken as a parabola in each direction, which understates α and the polaron's mass where it flattens further out. Where it doesn't reach the phonons' energy, the parabola is fitted where it comes nearest to that, and is rough. In the coupling, a split-off band counts by its Boltzmann factor at 300 K, or is left out if it's over 0.04 eV away and flat in some direction. A polaron's mass is the conductivity mass times the factor that Feynman's whole solution gives for the ellipsoid that best fits its band.", "The remaining notes are on the crystal's structure and ground state.", "Another structure of this formula, one from the Materials Project in space group Pm too but with its atoms arranged differently, lies 13 meV per atom below the crystal."]}, "run_times": {"this_property": ["r²SCAN DFPT Γ-point phonons, permittivity and Born charges with their ground state (31 atoms, 30 k-points, further k-points of its own for the field's response): 3.1 min on 16 vCPUs (Intel Xeon).", "r²SCAN single point with band energies, 2 runs (31 atoms, 30 k-points, bands at 105 k-points): 41 to 56 s each on 16 vCPUs (Intel Xeon).", "r²SCAN single point with band energies (31 atoms, 30 k-points, bands at 169 k-points): 4.5 min on 4 vCPUs (Intel Xeon).", "Together these used 93 vCPU-minutes."]}}